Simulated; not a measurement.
{"formula": "LiNbCl6", "space_group": "R-3", "property": "doping limits", "method": {"name": "r²SCAN+rVV10 supercells of the charged native defects, at one k-point, corrected for their size, and set against HSE06's band edges", "program": "VASP 6.6.1, with our DFT code for the band edges and the permittivity, and pydefect 0.10.1 for the correction", "known_error": "Where two crystals' limits differed by 0.75 eV or more, the one with the lower value had reached the higher measured carrier density in 26 of 26 p-type pairs, mostly against three oxides, and 36 of 47 n-type ones, and in wide gaps the limits can be too hopeful by 0.7 eV or more."}, "notes": ["The limits are from vacancies of Li, Nb and Cl; the vacancy of a whole NbCl₆ ion; interstitial Li, Nb and Cl; the antisites Cl on Li, Cl on Nb, Li on Cl, Nb on Cl, Nb on Li and Li on Nb. Net charges are in brackets, with any spin. With its electrons paired, each is taken at its usual charges, or, if it has none, at growing charges of both signs, up to one that is too great for it, and beyond 4 only as far as its ions' full charges lead. Unpaired electrons are tried where one of those states has a level for them. A listed state needn't be the defect's stable one anywhere in the gap, and at a high charge may include carriers that the host traps beside it. No molecular ion was calculated as an interstitial. The supercell has 48 atoms, and its images lie 10.9 Å apart. There, at one mean-value k-point, away from Γ, VASP relaxed 65 defect structures with PBEsol, and then, with r²SCAN+rVV10, each defect's best at each charge that it held. A relaxation stops, often at its first step in the second functional, once it is predicted to gain under 4 meV more in the first or 8 meV in the second, and that gain is counted. One that runs out of steps may have up to 50 meV left. The size correction (after Kumagai and Oba) uses a static permittivity of 13.7 to 18.7 by axis.", "A limit is the Fermi level at which the first of these native defects costs nothing, and says nothing of whether a dopant dissolves or is shallow. The growth may be as rich in Cl as the element is at 0 K, and isn't limited by the hot gas.", "The remaining notes are on the crystal's structure and ground state.", "The gap of a halide in r²SCAN+rVV10 is typically 25 to 35% too narrow, by our tests."], "caution": "Some of these results are doubtful; see the notes after them.", "structure": {"cell": {"a": 6.137, "c": 16.871}, "sites": [["Li", "3a", 0, 0, 0], ["Nb", "3b", 0, 0, 0.5], ["Cl", "18f", 0, 0.3153, 0.5805]], "relaxed_in": "r²SCAN+rVV10", "starting_structure": "a calculated one from the Alexandria database"}, "values": {"host_band_gap_eV": 3.13, "p_type_limit_above_valence_band_eV": null, "n_type_limit_below_conduction_band_eV": 0.6, "growth_for_these_limits": "the best for each doping"}, "ground_state": {"method": "r²SCAN+rVV10", "program": "our DFT code", "energy_above_hull_meV_per_atom": 21, "magnetic_order": "none"}, "notes_on_the_results": {"notes": ["The perfect crystal gains by a distortion that a defect or a carrier set off in another calculation, so it is probably unstable at 0 K, and these numbers are for the undistorted form.", "Aligned by the mean electrostatic potential, HSE06's valence-band top lies 0.51 eV below r²SCAN+rVV10's, and its conduction-band bottom 0.28 eV above r²SCAN+rVV10's, whose gap is 2.33 eV with the supercell's settings. HSE06 can make a gap this wide too narrow, and both limits too hopeful. In our tests the limits were up to 0.7 eV too hopeful in main-group oxides and nitrides, and the gaps fell shortest in salts, while those of titanates and a tantalate were about right. The chemical potentials are bounded by the crystal's competing phases, calculated in our DFT code with r²SCAN+rVV10 at 0 K. Any lower form of its own formula is ignored. These energies put the crystal 21 meV per atom above its competing phases of other formulas, which is within the functional's error, so it is taken as level with them, which narrows the chemical potentials' range or fixes them.", "p-type limit: not settled, since the whole cell rearranged around one form of Cl on Li (2+) and Cl on Li (4+), which might pin first. The structures that did settle put it at 1.11 eV or more, counted from the valence-band top into the gap. With the Fermi level at that value, interstitial Li (+) costs nothing. This is with chemical potentials, counted from the elements at 0 K, of −4.25 eV for Li, −9.47 eV for Nb and 0.00 eV for Cl, in equilibrium with Cl₂, solid LiCl from the Materials Project and solid NbCl₅ from the Materials Project.", "In that growth, with the Fermi level at the valence-band top, the formation energies, in the order in which the donors would pin it, are −1.11 eV for interstitial Li (+), −3.50 eV for Nb on Li (4+), −0.57 eV for interstitial Cl (+), −1.01 eV for Li on Cl (2+), −0.70 eV for Cl on Li (2+), −0.50 eV for interstitial Cl (2+, spin 1/2), −0.25 eV for the Cl vacancy (+), 0.14 eV for Cl on Li (+, spin 1/2), 0.23 eV for the NbCl₆ vacancy (+), 2.37 eV for Nb on Cl (4+) and 6.87 eV for Nb on Cl (2+, spin 1). Where a defect costs more at a greater charge, by these energies it never takes that charge with the Fermi level in the gap. For interstitial Nb (5+), Li on Cl (4+), a lower form of Nb on Cl (4+), Nb on Cl (6+), Nb on Cl (3+) and Nb on Cl (5+) there is only a rough estimate from PBEsol, by which each would pin the Fermi level later. Interstitial Li (+) has 6 Cl at 2.42 to 2.55 Å.", "n-type limit: 0.60 eV, counted from the conduction-band bottom into the gap. With the Fermi level there, the Li vacancy (−) costs nothing. This is with chemical potentials, counted from the elements at 0 K, of −2.87 eV for Li, −2.58 eV for Nb and −1.38 eV for Cl, in equilibrium with solid LiCl from the Materials Project, solid NbCl₅ from the Materials Project and solid NbCl₄ from the Materials Project.", "In that growth, with the Fermi level at the conduction-band bottom, the formation energies, in the order in which the acceptors would pin it, are −0.60 eV for the Li vacancy (−), 1.58 eV for Cl on Li (2−), 4.52 eV for Li on Nb (4−), 7.56 eV for the Nb vacancy (5−), 4.82 eV for Li on Nb (3−, spin 1/2), 1.73 eV for interstitial Cl (−), 7.34 eV for the Nb vacancy (4−, spin 1/2), 8.00 eV for Cl on Nb (4−), 2.60 eV for Cl on Li (−, spin 1/2), 7.87 eV for Cl on Nb (3−, spin 1/2), 7.95 eV for Cl on Nb (2−) and 8.67 eV for Cl on Nb (−, spin 1/2). Where a defect costs more at a greater charge, by these energies it never takes that charge with the Fermi level in the gap. Around the Li vacancy (−), its 6 nearest Cl (at first 2.56 Å away) move by under 0.05 Å on average.", "Cl on Nb (2+) and Cl on Nb (+) are left out, since each doesn't hold that charge here, and takes electrons from the valence band or from distant atoms. Li on Cl (+), the Cl vacancy (−), the Li vacancy (2−), Cl on Li (4−), Cl on Li (3−), Cl on Nb (6−), Cl on Nb (5−), Li on Cl (2−), Li on Cl (−), Nb on Cl (2−) and Nb on Cl (−) are left out, since each doesn't hold that charge here, and gives electrons to the conduction band or to distant atoms. Whether a defect holds a charge was tested only in PBEsol or r²SCAN, so a state that is left out might be held with the Fermi level between r²SCAN's band edge and HSE06's. A hole or an electron in a wide orbital that is made of a band's own states is taken to move with that band's edge from r²SCAN to HSE06. The formation energies above include that change, which is 0.51 eV for interstitial Cl (2+, spin 1/2)."]}, "run_times": {"this_property": ["Our DFT code, r²SCAN single point, 2 runs (8 atoms): 3 s (4×4×4 k-mesh) and 5 s (6×6×6 k-mesh) on 4 vCPUs (Intel Xeon).", "Our DFT code, r²SCAN single point with band energies, 4 runs (8 atoms): from 4 s (4×4×4 k-mesh, bands at 26 k-points) to 5 s (4×4×4 k-mesh, bands at 30 k-points) on 4 vCPUs (Intel Xeon), summing to 18 s.", "Our DFT code, HSE06 single point with band energies (8 atoms, 4×4×4 k-mesh, bands at 3 k-points): 22 s on 16 vCPUs (AMD EPYC).", "Our DFT code, r²SCAN DFPT Γ-point phonons, permittivity and Born charges with their ground state (8 atoms, 98 k-points, further k-points of its own for the field's response): 18 s on 16 vCPUs (AMD EPYC).", "pydefect, finite-size charge corrections, 89 runs: 2 to 3 s each on 4 vCPUs, summing to 3.2 min.", "Its runs, timed or not, include those on the perfect crystal, and any on an element, but not those behind its hull of competing phases."]}}